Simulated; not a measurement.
{"formula": "Pb4Zr3TiO12", "space_group": "Pm", "property": "refractive index and optical absorption", "method": {"name": "r²SCAN by independent particles, moved to HSE06's gap, without excitons, local fields, phonons or spin–orbit coupling", "program": "dft", "known_error": "In our tests on 54 crystals with direct gaps over 1.2 eV, it missed the refractive index measured below the gap by 3% on average, while Abbe numbers were about a quarter too high, and absorption near the edge was often only half the measured."}, "notes": ["The onsets share the error of HSE06's gap. In our tests on 25 oxides of early transition metals to which it gave 2 to 4 eV, HSE06 missed the measured gap, mostly an edge of absorption, by 0.4 eV on average, and was usually too wide.", "Coordinates of k are in the reciprocal axes of the conventional cell.", "The remaining notes are on the crystal's structure and ground state.", "In a wide-gap oxide of Ti, V, Nb, Ta, Mo or W, the gap in r²SCAN is typically 0 to 15% below the measured edge of absorption, by our tests.", "With spin–orbit coupling a gap in r²SCAN is usually too narrow, so it needn't be nearer the real one than the gap without."], "caution": "Some of these results are doubtful; see the notes after them.", "structure": {"cell": {"a": 4.212, "b": 11.591, "c": 5.823, "beta": 91.01}, "sites": [["Pb", "1a", 0, 0, 0], ["Pb", "1b", -0.0028, 0.5, -0.0048], ["Pb", "2c", 0.9923, 0.2619, 0.4875], ["Zr", "1a", 0.5539, 0, 0.4537], ["Zr", "2c", 0.552, 0.2543, 0.9497], ["Ti", "1b", 0.532, 0.5, 0.451], ["O", "1a", 0.0767, 0, 0.4091], ["O", "1b", 0.1089, 0.5, 0.4264], ["O", "2c", 0.0753, 0.2604, 0.916], ["O", "2c", 0.6038, 0.1205, 0.1707], ["O", "2c", 0.6057, 0.3793, 0.6688], ["O", "2c", 0.6053, 0.1352, 0.6739], ["O", "2c", 0.6121, 0.3836, 0.1927]], "relaxed_in": "r²SCAN", "starting_structure": "a calculated one from the Materials Project"}, "values": {"refractive_index_at_long_wavelengths": 2.33, "electronic_permittivity": 5.41, "refractive_index_at_589_nm": 2.41, "refractive_index_at_589_nm_by_polarisation": {"at 43° from a": 2.38, "along b": 2.42, "at 44° from c": 2.43}, "birefringence_at_long_wavelengths": 0.046, "birefringence_at_589_nm": 0.055, "abbe_number": 22, "onset_of_direct_absorption_at_1_per_μm_eV": 4.07, "onset_above_band_gap_eV": 0.14, "onset_of_direct_absorption_at_10_per_μm_eV": 4.51, "direct_absorption_at_589_nm_per_μm": 0, "efficiency_of_an_ideal_solar_cell_0.5_μm_thick_by_direct_absorption_percent": 0.0}, "ground_state": {"method": "r²SCAN", "program": "dft", "energy_above_hull_meV_per_atom": 31, "magnetic_order": "none"}, "notes_on_the_results": {"notes": ["Every transition is moved up by 0.59 eV, which makes the least direct gap 4.02 eV, as in HSE06. The band gap in HSE06 is 3.93 eV, and without phonons nothing is absorbed between the two.", "The transition across r²SCAN's least direct gap, at the zone-boundary point k = (0, 0, 0.5), is allowed: its Kane energy 2|p|²/m is 3.25 eV, as a mean over polarisations. That is summed over the 2 transitions within about 0.03 eV of the lowest.", "The polarisations' onsets lie close together: their spread, from where one reaches 1 per μm to where all do, is 0.05 eV.", "Up to 11 eV, the mean ε₂, smoothed, has a peak of 9.9 at 6.6 eV.", "Spin–orbit coupling, which is left out, narrows the band gap by 0.27 eV, and may move the onsets by as much."]}, "run_times": {"this_property": ["HSE06 single point with band energies (20 atoms, 20 k-points, bands at 10 k-points): 54 s on 16 vCPUs (AMD EPYC).", "r²SCAN single point with independent-particle optics, 2 runs (20 atoms, 60 k-points): 69 s (1 k-point for the optics, 52 empty bands) and 21 min (81 empty bands) on 4 vCPUs.", "Together these used 1.7 vCPU-hours."]}}